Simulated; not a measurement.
{"formula": "ThCo5", "space_group": "P6/mmm", "property": "optical response and colour of a metal", "method": {"name": "r²SCAN", "program": "dft", "known_error": "In our tests on 21 metals, its reflectance near 633 nm missed the measured one by 4 percentage points in the median, but by 19 to 28 in copper, TiN and AuAl₂, and in an earlier test by 38 in VN."}, "notes": ["The spectrum is that of independent particles, without local fields or spin–orbit coupling. The free electrons' damping isn't calculated, but taken as 0.1 eV. The transitions between bands are smeared by 0.1 eV, and their lifetimes, which would smooth peaks and dips, are left out.", "A reflectance is a flat surface's at normal incidence, and the colour is that of its mirror reflection in daylight. They and ε are means over polarisations. The film is free-standing and has that mean ε, and the sunlight is AM1.5G. The sphere is far smaller than the wavelength, and a value for a range is a mean over photon energy.", "These are the figures of the magnetic order that is given, and can change much with that order. The plasma energy and colour can be far off if the moments are false.", "The lowest plasmon is taken as the first energy at which ε₁ rises through zero with an ε₂ under 2, or under 5 if that zero is sharp. The strongest peak of energy loss can lie far higher. Over 8 eV ε₁ often grazes zero, so the plasmon can be many eV wide, and another zero could have counted. Its energy hasn't been tested against measurement.", "The remaining notes are on the crystal's structure and ground state.", "A real form can lie above another if it is made at high pressure or temperature. DFT can also misrank two forms, as r²SCAN puts rutile above anatase, and hcp Co above bcc.", "r²SCAN puts the magnetic metals Cr, Fe and Co too low in energy beside many of their compounds, so one that has been made can seem unstable, most of all where that element is among its competing phases.", "r²SCAN can give a metal moments that are too large, or that the real one lacks, and can choose the wrong order."], "caution": "The crystal's structure or ground state is in some doubt; see the notes after the results.", "structure": {"cell": {"a": 4.953, "c": 3.992}, "sites": [["Th", "1a", 0, 0, 0], ["Co", "2c", "1/3", "2/3", 0], ["Co", "3g", 0.5, 0, 0.5]], "relaxed_in": "r²SCAN", "starting_structure": "a measured one from the Crystallography Open Database"}, "values": {"unscreened_plasma_energy_of_free_electrons_eV": 3.49, "least_unscreened_plasma_energy_over_polarisations_eV": 3.21, "polarisation_of_plasmon_and_onset": "along c", "lowest_plasmon_eV": 9.36, "interband_onset_eV": null, "reflectance_percent": {"450 nm": 60, "550 nm": 65, "633 nm": 62, "650 nm": 62}, "permittivity_at_633_nm": {"ε1": -3.4, "ε2": 30}, "interband_ε2": {"0.5 eV": 84, "0.75 eV": 76, "1 eV": 46, "1.25 eV": 40, "1.5 eV": 32, "2 eV": 29, "3 eV": 14, "5 eV": 8.7}, "plasmonic_quality_−ε1/ε2_at_633_nm": 0.11, "colour_CIELAB": {"L*": 84, "a*": -1, "b*": 3, "C*": 4}, "sunlight_absorbed_by_an_opaque_piece_percent": 36, "daylight_through_a_10_nm_film_percent": 16, "width_of_hyperbolic_range_eV": 0.0, "absorption_of_a_small_sphere_in_water_um2_per_um3": {"400 to 700 nm": 13, "700 to 1350 nm": 3.9}, "mean_interband_ε2_from_800_to_2500_nm": 54}, "ground_state": {"method": "r²SCAN", "program": "dft", "energy_above_hull_meV_per_atom": 39, "magnetic_order": "ferromagnetic"}, "notes_on_the_results": {"notes": ["The free electrons' plasma energy is 3.49 eV (3.2 across c and 4.0 along c). The plasmon is given for light polarised along c, where the crystal conducts best. With the transitions between bands, the lowest plasmon lies at 9.36 eV, where that polarisation's ε₁ rises through zero and ε₂, with the free electrons' part, is 1.8.", "For light polarised along c, the ε₂ of the transitions between bands is already over 1 at 0.3 eV, the lowest energy that is looked at, so no onset is given. A clear window, in which it stays under 1 just above the plasmon, is looked for only where the plasmon lies under 5 eV.", "At 633 nm, depending on the polarisation, it reflects 61% across c and 65% along c, a contrast of 4 points.", "The absorption of a small sphere of it in water has no strong, clear peak between 0.5 and 5 eV, but rises to 61 μm² per μm³ by 5 eV. The sphere's plasmon needs ε₁ near −3.5 and a small ε₂.", "From 1.54 eV to 1.95 eV, ε₁ is negative for one polarisation and positive for another. But to count as hyperbolic it has to be larger in size than ε₂ in both, and no such range is 0.05 eV wide. Within that stretch it comes nearest at 1.84 eV, where ε is 1.7 + 31i across c and −11 + 27i along c.", "The remaining notes are on the crystal's structure and ground state.", "Another structure of this formula, one built by analogy with a form of LaCo₅, in space group Imma, lies 20 meV per atom below the crystal."]}, "run_times": {"this_property": ["r²SCAN single point with independent-particle optics (6 atoms, 1,300 k-points, 64 empty bands, spin-polarised): 81 min on 4 vCPUs (Intel Xeon)."]}}